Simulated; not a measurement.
{"material": "amorphous SiO₂/largely crystalline HfO₂ with an oxide layer of 75% Rb and 25% Ge", "family": "dipole layers between amorphous silica and largely crystalline hafnia", "design": {"dopant": "Rb", "codopant": "Ge", "share": 25}, "added_cations_1e14_per_cm2": {"Ge": 1.81, "Rb": 5.44}, "method": "Learned potentials made this structure. NEP89 quenched the two films, and PET-MAD relaxed them, and then, with every mass set to 25 u, melted the middle of the stack at 5000 K, held it at 3200 K for 4.5 ps, cooled it to 1400 K in 9 ps and then to 100 K, and relaxed it. r²SCAN at 500 eV (PAW, Γ point, dipole correction) then relaxed it for up to 12 steps, towards 0.12 eV/Å. Atoms tagged 0 stayed where the potentials put them, and those tagged 2 moved as one body. The undoped stacks' and crystalline oxides' values were calculated beforehand in the DFT code, with the same PAW files. A threshold shift is the vacuum step of a blank, which is the same stack with a layer of HfO₂, less this stack's.", "check_against_measurements": "This method missed its check: for six elements, differences between mean shifts were 0.32 V off, where 0.25 was allowed and predicting no change gives 0.44. That supports a large change's direction, and not its size. The other quantities are unchecked. No measured shift was compared for Ge. No measured shift was compared for Rb.", "limits": "There is no silicon channel, gate metal or fixed charge, and the layer was put at the interface by hand. The potentials have no explicit long-range electrostatics. PET-MAD's energies favour large dipoles more than r²SCAN's do, so it probably exaggerates differences between layers. The slab's free faces can set its gap. The melt's height is fixed by an assumed volume for each oxide, which the added thickness mostly repeats.", "note": "This is one small glass. Its step scatters from glass to glass by 0.6 to 1.2 V, depending on the layer, so only the mean of many is a prediction. A state's shares are as the DFT code divides it among the atoms, and another division would give other shares.", "zero_of_the_shifts": "The blank only adds HfO₂ to HfO₂, which should shift nothing, yet its vacuum step lies 0.26 ± 0.05 V from that of the stack with no layer, for an unknown cause. So the zero of these shifts is unsure by about that much, and those from the blank were mostly more negative than the measured ones.", "threshold_shift_of_all_cells_V": {"mean": -1.638, "standard_error": 0.102, "cells": 123, "mean_from_the_stack_with_no_layer": -1.373}, "r2SCAN": {"vacuum_step_hafnia_less_silica_eV": 0.005, "slab_gap_eV": 3.701, "highest_filled_state_shares": {"Si": 0.0, "O": 0.9, "Hf": 0.06, "Rb": 0.04, "Ge": 0.0}, "lowest_empty_state_shares": {"Si": 0.22, "O": 0.7, "Hf": 0.01, "Rb": 0.07, "Ge": 0.01}, "threshold_shift_V": -1.699, "largest_force_left_eV_per_angstrom": 0.438, "dopants": {"Ge": {"effective_coordination_number": 3.94, "oxygen_bond_angstrom": 1.754, "share_of_its_oxygens_on_Si": 0.5, "share_of_its_oxygens_on_Hf": 0.38}, "Rb": {"effective_coordination_number": 5.87, "oxygen_bond_angstrom": 2.945, "share_of_its_oxygens_on_Si": 0.68, "share_of_its_oxygens_on_Hf": 0.35}}, "Si_O_Si_bridges": 43, "oxygens_on_one_Si": 11, "O_O_bonds": 0}, "structure_from_the_learned_potentials": {"cell_angstrom": [10.5, 10.5, 29.0], "elements": "Si O O O O O Si O O O O O Si Si O Si O O O Si O O O Si O Si Si Si O O Si Si O Si Si Si O O O Si Si O Si O O Si O O O O O Si O Si O O O O Si O Si O Si O O O O O O O O O O O O O O O Hf Hf O O O O O Hf Hf Hf Hf O O O O O O O Hf O Hf Hf O Hf O Hf Hf O O O O O Hf O O O O O O Hf O O O Hf O O Hf Hf O Hf O O Hf O Hf Hf O Hf O O O O O O Hf Hf Rb Ge O O Rb O O Rb O Rb Rb Ge O O Rb", "tags": "110111110011111110000100100001110110001000001000001010101010001011100111111222121221212111212211212222212221112112122112121111122212212211122211111111111111111", "positions_angstrom": [[10.082, 1.809, 11.694], [3.277, 6.141, 10.437], [5.498, 1.942, 7.611], [4.87, 7.714, 11.532], [0.188, 3.277, 12.067], [3.506, 8.522, 9.421], [2.8, 7.064, 9.213], [8.964, 5.125, 16.609], [8.62, 5.064, 6.512], [3.021, 6.167, 7.818], [3.316, 7.782, 18.208], [7.948, 3.96, 10.831], [4.841, 8.782, 10.333], [7.324, 2.941, 11.934], [4.176, 4.425, 11.885], [6.619, 5.216, 14.032], [6.077, 5.731, 10.558], [2.45, 4.68, 5.609], [6.457, 4.384, 7.84], [3.416, 8.642, 6.073], [3.221, 0.674, 7.251], [8.279, 5.836, 9.034], [1.993, 8.897, 6.868], [6.089, 3.212, 6.789], [6.208, 5.237, 15.6], [8.752, 9.887, 7.134], [2.376, 6.126, 6.303], [6.188, 8.374, 7.624], [5.011, 3.895, 5.786], [3.879, 1.691, 9.729], [3.692, 3.407, 13.042], [4.645, 1.367, 11.138], [9.232, 0.253, 5.834], [7.676, 5.532, 10.532], [0.614, 4.072, 13.428], [0.744, 7.982, 7.395], [3.233, 3.182, 7.604], [9.786, 8.64, 7.306], [1.175, 7.512, 8.946], [7.53, 5.58, 7.628], [8.826, 3.444, 6.413], [0.48, 1.343, 7.452], [0.002, 1.269, 5.892], [3.533, 9.895, 5.042], [3.671, 1.894, 12.331], [3.462, 3.5, 6.005], [7.404, 2.807, 5.941], [4.726, 8.61, 7.006], [8.807, 0.345, 8.453], [3.287, 2.171, 5.098], [5.491, 6.008, 13.144], [3.953, 1.818, 8.153], [0.24, 0.551, 12.308], [2.821, 0.724, 5.645], [7.007, 3.772, 13.288], [9.991, 2.781, 5.485], [6.054, 2.128, 11.312], [9.069, 2.975, 7.955], [4.775, 5.98, 11.561], [6.768, 6.92, 7.205], [9.789, 1.638, 8.512], [0.836, 6.633, 6.465], [2.198, 8.564, 19.114], [7.237, 9.408, 6.96], [4.853, 10.243, 11.08], [10.234, 1.857, 10.02], [2.234, 3.886, 13.554], [3.229, 7.18, 5.392], [1.272, 0.677, 5.131], [8.62, 6.478, 11.436], [8.481, 1.825, 12.139], [6.083, 8.639, 9.242], [0.633, 4.54, 18.458], [8.476, 7.2, 18.225], [0.883, 1.855, 19.606], [10.033, 5.352, 23.909], [1.976, 5.358, 23.948], [7.544, 3.61, 22.14], [2.557, 1.78, 18.119], [0.828, 0.103, 23.528], [8.816, 1.848, 20.305], [10.07, 3.602, 21.951], [1.977, 8.852, 23.948], [6.618, 4.007, 18.765], [4.778, 5.364, 23.89], [10.089, 0.218, 19.74], [3.408, 8.857, 22.413], [10.138, 3.467, 19.798], [10.39, 3.75, 16.764], [3.327, 8.899, 20.335], [4.779, 1.864, 23.891], [5.979, 8.85, 19.826], [10.07, 7.104, 21.952], [4.819, 7.109, 21.931], [10.406, 3.516, 14.726], [6.168, 0.287, 18.136], [8.661, 5.36, 22.436], [5.807, 0.58, 14.914], [8.661, 1.86, 22.435], [0.828, 7.105, 23.53], [7.546, 7.112, 22.14], [6.069, 0.112, 23.523], [4.778, 8.862, 23.887], [4.802, 9.982, 16.448], [0.83, 3.604, 23.53], [2.29, 0.104, 22.13], [4.818, 3.607, 21.935], [4.639, 3.329, 14.363], [1.171, 7.364, 19.513], [3.977, 5.385, 20.273], [6.071, 3.611, 23.523], [9.15, 2.867, 18.049], [9.052, 8.868, 20.271], [7.218, 5.362, 23.953], [3.589, 1.825, 20.26], [2.293, 3.607, 22.133], [10.033, 8.86, 23.907], [7.368, 8.928, 18.303], [6.087, 1.878, 20.012], [1.98, 1.854, 23.948], [3.667, 3.411, 18.197], [6.071, 7.112, 23.52], [6.522, 8.809, 16.574], [1.165, 9.789, 18.843], [4.66, 7.204, 19.652], [7.198, 5.382, 17.356], [1.134, 2.124, 16.835], [3.41, 1.857, 22.416], [7.221, 1.863, 23.958], [7.542, 0.114, 22.141], [4.828, 3.571, 19.759], [7.218, 8.863, 23.954], [3.409, 5.359, 22.415], [4.92, 0.193, 19.803], [2.29, 7.107, 22.128], [8.66, 8.863, 22.434], [3.817, 8.851, 15.353], [3.626, 10.489, 18.257], [9.068, 5.247, 20.321], [4.817, 0.11, 21.934], [10.038, 1.854, 23.904], [10.069, 0.1, 21.949], [9.78, 7.023, 19.746], [7.355, 1.945, 18.425], [2.219, 10.242, 13.816], [9.325, 6.684, 13.109], [7.982, 6.098, 14.042], [8.686, 0.086, 18.271], [0.691, 4.627, 9.746], [6.652, 2.607, 16.568], [5.893, 6.64, 18.285], [9.063, 0.49, 14.849], [3.875, 1.469, 16.327], [9.75, 9.051, 10.748], [3.559, 6.211, 15.963], [5.302, 2.146, 15.532], [0.262, 5.641, 13.134], [9.636, 8.317, 13.351], [6.407, 8.654, 13.734]]}, "structure_after_r2SCAN": {"cell_angstrom": [10.5, 10.5, 29.0], "elements": "Si O O O O O Si O O O O O Si Si O Si O O O Si O O O Si O Si Si Si O O Si Si O Si Si Si O O O Si Si O Si O O Si O O O O O Si O Si O O O O Si O Si O Si O O O O O O O O O O O O O O O Hf Hf O O O O O Hf Hf Hf Hf O O O O O O O Hf O Hf Hf O Hf O Hf Hf O O O O O Hf O O O O O O Hf O O O Hf O O Hf Hf O Hf O O Hf O Hf Hf O Hf O O O O O O Hf Hf Rb Ge O O Rb O O Rb O Rb Rb Ge O O Rb", "tags": "110111110011111110000100100001110110001000001000001010101010001011100111111222121221212111212211212222212221112112122112121111122212212211122211111111111111111", "positions_angstrom": [[9.984, 1.68, 11.666], [3.153, 6.048, 10.437], [5.498, 1.942, 7.611], [4.834, 7.547, 11.446], [-0.084, 3.14, 12.234], [3.477, 8.437, 9.392], [2.74, 7.005, 9.216], [8.361, 4.484, 16.537], [8.62, 5.064, 6.512], [3.021, 6.167, 7.818], [2.57, 7.077, 18.029], [7.8, 3.852, 10.814], [4.8, 8.671, 10.313], [7.217, 2.753, 11.866], [4.131, 4.236, 11.748], [6.481, 4.954, 13.962], [5.934, 5.593, 10.36], [2.45, 4.68, 5.609], [6.457, 4.384, 7.84], [3.416, 8.642, 6.073], [3.221, 0.674, 7.251], [8.246, 5.783, 9.062], [1.993, 8.897, 6.868], [6.089, 3.212, 6.789], [5.854, 4.915, 15.434], [8.752, 9.887, 7.134], [2.376, 6.126, 6.303], [6.188, 8.374, 7.624], [5.011, 3.895, 5.786], [3.821, 1.578, 9.693], [3.532, 3.258, 12.888], [4.522, 1.213, 11.112], [9.232, 0.253, 5.834], [7.527, 5.421, 10.501], [0.508, 4.075, 13.422], [0.744, 7.982, 7.395], [3.233, 3.182, 7.604], [9.786, 8.64, 7.306], [1.134, 7.477, 8.938], [7.53, 5.58, 7.628], [8.826, 3.444, 6.413], [0.48, 1.343, 7.452], [0.002, 1.269, 5.892], [3.533, 9.895, 5.042], [3.469, 1.743, 12.221], [3.462, 3.5, 6.005], [7.404, 2.807, 5.941], [4.726, 8.61, 7.006], [8.807, 0.345, 8.453], [3.287, 2.171, 5.098], [5.474, 5.793, 12.978], [3.953, 1.818, 8.153], [0.208, 0.399, 12.142], [2.821, 0.724, 5.645], [6.871, 3.497, 13.256], [9.991, 2.781, 5.485], [5.933, 1.958, 11.28], [9.069, 2.975, 7.955], [4.693, 5.813, 11.446], [6.768, 6.92, 7.205], [9.789, 1.638, 8.512], [0.836, 6.633, 6.465], [1.495, 7.896, 18.939], [7.237, 9.408, 6.96], [4.777, 10.108, 11.072], [10.224, 1.909, 10.013], [2.114, 3.913, 13.278], [3.229, 7.18, 5.392], [1.272, 0.677, 5.131], [8.348, 6.399, 11.482], [8.362, 1.611, 11.977], [6.067, 8.606, 9.238], [0.034, 3.945, 18.471], [7.697, 6.501, 18.15], [0.198, 1.185, 19.471], [9.298, 4.646, 23.765], [1.241, 4.652, 23.804], [6.809, 2.904, 21.996], [1.855, 1.099, 18.008], [0.093, -0.604, 23.384], [8.124, 1.15, 20.158], [9.336, 2.896, 21.807], [1.242, 8.146, 23.804], [5.954, 3.317, 18.844], [4.043, 4.658, 23.746], [9.46, -0.473, 19.617], [2.674, 8.151, 22.269], [9.472, 2.806, 19.7], [9.894, 3.288, 16.74], [2.61, 8.228, 20.156], [4.044, 1.157, 23.747], [5.245, 8.15, 19.565], [9.335, 6.398, 21.808], [4.084, 6.403, 21.787], [10.556, 3.725, 14.878], [5.608, -0.28, 18.058], [7.926, 4.654, 22.292], [5.504, 0.27, 14.889], [7.926, 1.154, 22.291], [0.094, 6.399, 23.386], [6.812, 6.406, 21.996], [5.334, -0.594, 23.379], [4.043, 8.155, 23.743], [4.356, 9.575, 16.245], [0.095, 2.898, 23.386], [1.555, -0.602, 21.986], [4.083, 2.901, 21.791], [4.34, 3.051, 14.274], [0.392, 6.78, 19.345], [3.217, 4.691, 20.142], [5.336, 2.905, 23.379], [8.508, 2.302, 17.954], [8.321, 8.2, 20.114], [6.483, 4.656, 23.809], [2.856, 1.098, 20.1], [1.558, 2.901, 21.989], [9.299, 8.154, 23.763], [6.766, 8.33, 18.183], [5.368, 1.192, 19.986], [1.245, 1.147, 23.804], [2.956, 2.716, 18.081], [5.336, 6.406, 23.376], [6.005, 8.289, 16.424], [0.569, 9.199, 18.638], [3.938, 6.475, 19.442], [6.561, 4.604, 17.284], [0.428, 1.484, 16.684], [2.675, 1.15, 22.272], [6.486, 1.157, 23.814], [6.808, -0.593, 21.997], [4.102, 2.896, 19.652], [6.483, 8.157, 23.81], [2.674, 4.653, 22.271], [4.242, -0.48, 19.653], [1.555, 6.401, 21.984], [7.926, 8.156, 22.29], [3.402, 8.48, 15.106], [3.065, 9.908, 17.992], [8.342, 4.547, 20.178], [4.082, -0.596, 21.79], [9.303, 1.148, 23.76], [9.334, -0.606, 21.805], [9.037, 6.334, 19.634], [6.728, 1.38, 18.478], [1.397, 10.033, 14.339], [9.089, 6.55, 13.143], [7.88, 5.767, 14.094], [8.138, -0.574, 18.112], [0.488, 4.701, 9.994], [6.024, 2.334, 16.576], [5.093, 5.774, 18.097], [8.487, -0.018, 15.222], [3.342, 1.012, 16.052], [9.517, 8.936, 10.77], [3.162, 5.793, 15.661], [4.805, 1.782, 15.437], [0.088, 5.598, 12.989], [9.292, 8.192, 13.462], [6.162, 8.406, 13.661]]}, "run_times": ["melt and quench of 2 cells with the learned potential PET-MAD, 64 runs (159 atoms): 2,054 to 6,371 s each on 4 vCPUs (AMD EPYC, Intel Xeon).", "r²SCAN relaxation, 125 runs (159 atoms): 105 to 773 s each on 16 vCPUs (AMD EPYC, Intel Xeon).", "HSE06 single point, 4 runs (159 atoms): 440 to 1,208 s each on 16 vCPUs (AMD EPYC, Intel Xeon)."]}